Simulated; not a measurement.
{"formula": "BiGaTi2S6", "space_group": "P2_1/m", "property": "band gap", "method": {"name": "HSE06, without phonons or spin–orbit coupling", "program": "dft", "known_error": "In our tests on 44 magnetic insulators of 3d metals, HSE06 missed the measured gap, mostly an edge of absorption, by 0.7 eV on average, and was usually too wide."}, "notes": ["Spin–orbit coupling, which is left out, may narrow or close this gap.", "In our tests on 266 insulators with bismuth, it took 0.45 eV off the gap in the median, and up to 1.7.", "HSE06 can hold up moments and open a false gap in a compound that is really a metal, as many with one d electron or a mixed valence are.", "HSE06 with spin–orbit coupling isn't set up here for magnets.", "Coordinates of k are in the reciprocal axes of the conventional cell.", "The remaining notes are on the crystal's structure and ground state.", "r²SCAN can give a metal moments that are too large, or that the real one lacks, and can choose the wrong order."], "caution": "Some of these results are doubtful; see the notes after them.", "structure": {"cell": {"a": 11.09, "b": 3.654, "c": 11.693, "beta": 114.47}, "sites": [["Bi", "2e", 0.0782, 0.25, 0.3639], ["Ga", "2e", 0.6564, 0.25, 0.8929], ["Ti", "2e", 0.2461, 0.25, 0.7699], ["Ti", "2e", 0.4577, 0.25, 0.3755], ["S", "2e", 0.0394, 0.25, 0.8064], ["S", "2e", 0.2509, 0.25, 0.1562], ["S", "2e", 0.4524, 0.25, 0.7212], ["S", "2e", 0.6523, 0.25, 0.0839], ["S", "2e", 0.6541, 0.25, 0.5662], ["S", "2e", 0.8552, 0.25, 0.3943]], "relaxed_in": "r²SCAN", "starting_structure": "a calculated one from the Open Quantum Materials Database"}, "values": {"band_gap_eV": 1.02, "gap_type": "direct", "valence_top_at": "zone-boundary point k = (0, 0, 0.5)", "conduction_bottom_at": "zone-boundary point k = (0, 0, 0.5)", "least_direct_gap_eV": 1.02, "band_gap_with_spin_orbit_eV": null, "sizes_of_the_largest_moments_within_atomic_spheres_μB": {"Ti": 0.8}}, "ground_state": {"method": "r²SCAN", "program": "dft", "energy_above_hull_meV_per_atom": 64, "band_gap_eV": 0.0, "band_gap_with_spin_orbit_eV": 0.0, "magnetic_order": "ferromagnetic", "kind_of_order_is_decided_in_this_method": false}, "notes_on_the_results": {"notes": ["Both edges belong to the majority spin.", "HSE06's state is the lower of two that were found with the d or f orbitals filled differently, by 4 meV per atom.", "The structure was relaxed as a metal's, since r²SCAN leaves it no gap.", "The remaining notes are on the crystal's structure and ground state.", "The magnetic order is undecided, since the lowest states are too close to rank with confidence.", "The ground state's bands, in r²SCAN, touch or overlap only slightly, and that functional can close a real gap."]}, "run_times": {"this_property": ["HSE06 single point with band energies, 3 runs (20 atoms, 48 k-points, spin-polarised): from 94 s to 3.0 min (both of those: bands at 11 k-points) on 32 vCPUs (AMD EPYC), summing to 6.9 min.", "PBEsol+U single point, 2 runs (20 atoms, 8 k-points, spin-polarised): 14 s to 1.9 min each on 4 vCPUs (AMD EPYC).", "PBEsol+U search for the lowest filling of the orbitals (20 atoms, 8 k-points, spin-polarised, light settings): 7.7 min on 4 vCPUs (AMD EPYC).", "Together these used 4.3 vCPU-hours."]}}